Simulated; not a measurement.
{"formula": "NpCm2N4", "space_group": "Pbam", "property": "band gap", "method": {"name": "HSE06, without phonons or spin–orbit coupling", "program": "dft", "known_error": "We have no test on such magnets, and in our tests on four magnetic dioxides of actinides HSE06 missed the measured gap by 0.3 eV on average."}, "notes": ["The least direct gap is taken within one spin.", "HSE06 with spin–orbit coupling isn't set up here for magnets.", "Coordinates of k are in the reciprocal axes of the conventional cell.", "The remaining notes are on the crystal's structure and ground state.", "Nearly all the compounds of Cm from which the hull is built are copies of like elements' compounds, so a missing competing phase is likelier than usual.", "A partly filled 5f shell has several states in r²SCAN, and a calculation can end in one that is up to 0.1 eV per atom above the lowest, with another gap and another ranking of the magnetic orders.", "The ground state's moments on neptunium are the spins alone, without the orbital moments that spin–orbit coupling brings. The real moments on neptunium, and their order, may be quite different, or they may vanish.", "r²SCAN puts the filled 5f levels of neptunium too high and the empty ones too low, so the real gap may be much wider than r²SCAN's.", "The ground state's two gaps alone don't show whether spin–orbit coupling has inverted the bands.", "r²SCAN can choose the wrong magnetic order, or give one to a crystal that really has none."], "caution": "The crystal's structure or ground state is in some doubt; see the notes after the results.", "structure": {"cell": {"a": 5.895, "b": 9.884, "c": 3.552}, "sites": [["Np", "2a", 0, 0, 0], ["Cm", "4h", 0.0634, 0.3229, 0.5], ["N", "4g", 0.1377, 0.8098, 0], ["N", "4h", 0.2277, 0.0448, 0.5]], "relaxed_in": "r²SCAN", "starting_structure": "a guess, made by putting other elements into another crystal's structure, with its cell estimated from like compounds, by learned potentials and a fit to DFT's volumes"}, "values": {"band_gap_eV": 0.81, "gap_type": "indirect", "valence_top_at": "zone-boundary point k = (0, 0, 0.5)", "conduction_bottom_at": "zone-boundary point k = (0.5, 0.5, 0.5)", "least_direct_gap_eV": 1.54, "least_direct_gap_at": "zone-boundary point k = (0, 0, 0.5)", "band_gap_with_spin_orbit_eV": null}, "ground_state": {"method": "r²SCAN", "program": "dft", "energy_above_hull_meV_per_atom": 0, "band_gap_eV": 0.21, "band_gap_with_spin_orbit_eV": 0.05, "magnetic_order": "ferromagnetic"}, "notes_on_the_results": {"notes": ["Both edges belong to the majority spin.", "Spin–orbit coupling, which is left out, splits the 5f bands of neptunium and curium, and may change this gap markedly.", "The remaining notes are on the crystal's structure and ground state.", "The gap depends on the magnetic order: on the k-points of the final runs in r²SCAN, an order with opposed spins at +4.5 meV per Np or Cm atom has a gap about 0.5 eV wider than the given order's."]}, "run_times": {"this_property": ["HSE06 single point with band energies, 2 runs (14 atoms, 54 k-points, bands at 4 k-points, spin-polarised): 4.4 to 5.0 min each on 16 vCPUs (Intel Xeon).", "PBEsol+U single point, 2 runs (14 atoms, 18 k-points, spin-polarised): 31 to 47 s each on 4 vCPUs (Intel Xeon).", "PBEsol+U search for the lowest filling of the orbitals (14 atoms, 18 k-points, spin-polarised, light settings): 8.6 min on 4 vCPUs (Intel Xeon).", "Together these used 3.2 vCPU-hours."]}}